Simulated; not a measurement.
{"formula": "Mg3Ga2Sn2", "space_group": "C2/m", "property": "band gap", "method": {"name": "HSE06, without phonons or spin–orbit coupling", "program": "dft", "known_error": "In our tests HSE06 closed several narrow gaps, of up to 0.3 eV, and an optical one of 0.75 eV. A zero can also be false where the real crystal has a lower symmetry."}, "notes": ["The remaining notes are on the crystal's structure and ground state.", "r²SCAN puts grey tin, the reference for Sn, about 0.1 eV per atom too far below white tin, the metal (against the real difference in Mehl et al., arXiv:2010.07168). So a metal's formation energy can be about 0.1 eV too high for each Sn atom, as our fit to measured intermetallics also finds, with a wide scatter. That changes its energy above the hull only where elemental Sn is a competing phase."], "values": {"band_gap_eV": 0.0, "band_gap_with_spin_orbit_eV": null}, "structure": {"cell": {"a": 14.397, "b": 4.293, "c": 5.261, "beta": 92.54}, "sites": [["Mg", "2a", 0, 0, 0], ["Mg", "4i", 0.2804, 0, 0.2686], ["Ga", "4i", 0.0911, 0, 0.5156], ["Sn", "4i", 0.3696, 0, 0.7922]], "relaxed_in": "r²SCAN", "starting_structure": "a calculated one from the Alexandria database"}, "ground_state": {"method": "r²SCAN", "program": "dft", "energy_above_hull_meV_per_atom": 90, "band_gap_eV": 0.0, "band_gap_with_spin_orbit_eV": 0.0, "magnetic_order": "none"}, "notes_on_the_results": {"notes": ["HSE06 with spin–orbit coupling wasn't run, since so plain a metal would have no gap with it either."]}, "run_times": {"this_property": ["HSE06 single point with band energies (7 atoms, 100 k-points, bands at 10 k-points): 22 s on 16 vCPUs (Intel Xeon)."]}}